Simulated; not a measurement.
{"formula": "KGdTe2", "space_group": "R-3m", "property": "orbital make-up of the electronic states", "method": {"name": "r²SCAN+rVV10, with Löwdin's projections of the states", "program": "our DFT code", "known_error": "In our tests on 61 crystals, our DFT code and VASP agreed within 0.05 eV on a centre and 1 point on a share nine times in ten, but another choice of orbitals often changes a share by 10 to 60% of itself, and typically moves a centre by 0.1 eV, or by 0.3 for an early metal's d and 0.7 for a metal's p."}, "notes": ["Our DFT code projects the states on free atoms' orbitals, made orthogonal by Löwdin's method, and our own script averages over energy, so counts and shares are approximate.", "A shell's centre is the mean energy of the middle 80% of its filled states, over all its element's atoms, and its marks are the means around their 10% and 90% points. Its count includes its share of the bonds, so a formally empty shell has one too.", "r²SCAN puts Gd's filled 4f states about 3 eV too high, and its empty ones too low.", "Energies are from the valence-band top, and states are counted down to −12 eV, or −17 for K 3p, Gd 5d, Te 5s and Te 5p. A shell may have gaps between its marks, so its centre is a mean and needn't be a level. Weight in a distant band can pull a mark far out, and the centre too.", "The shares of the highest filled and the lowest empty state are means over any states that are degenerate with them. Those within 0.3 eV can differ, since a flatter band nearby can outweigh that state.", "The rest of the states lies in shells that aren't named, such as most elements' outer s, or in no orbital, as between the atoms. Most metals' empty p shells aren't projected on, so their neighbours' counts and shares take in part of that weight.", "The d shell of Gd is wide enough to take in part of the neighbours' states, so its weight in the filled states can be too high.", "These states are calculated without spin–orbit coupling, which would split Gd 4f and Te 5p.", "The remaining notes are on the crystal's structure and ground state.", "The gap in r²SCAN+rVV10 is typically 20 to 30% too narrow, by our tests.", "With spin–orbit coupling a gap in r²SCAN+rVV10 is usually too narrow, so it needn't be nearer the real one than the gap without.", "r²SCAN+rVV10 can choose the wrong magnetic order, or give one to a crystal that really has none."], "structure": {"cell": {"a": 4.501, "c": 24.287}, "sites": [["K", "3a", 0, 0, 0], ["Gd", "3b", 0, 0, 0.5], ["Te", "6c", 0, 0, 0.2378]], "relaxed_in": "r²SCAN+rVV10", "starting_structure": "a measured one from the Crystallography Open Database"}, "values": {"filled_shells": {"K 3p": {"electrons_per_atom": 6.0, "centre_eV": -13.69, "lower_mark_eV": -13.7, "upper_mark_eV": -13.6}, "Gd 5d": {"electrons_per_atom": 1.8, "centre_eV": null, "lower_mark_eV": null, "upper_mark_eV": -1.1}, "Gd 4f": {"electrons_per_atom": 7.1, "centre_eV": -5.09, "lower_mark_eV": -5.1, "upper_mark_eV": -5.1}, "Te 5s": {"electrons_per_atom": 1.7, "centre_eV": -10.03, "lower_mark_eV": -10.4, "upper_mark_eV": -9.7}, "Te 5p": {"electrons_per_atom": 4.8, "centre_eV": -1.6, "lower_mark_eV": -2.7, "upper_mark_eV": -0.7}}, "shares_within_0.3_eV_of_the_valence_band_top_percent": {"Te 5p": 90, "Gd 4f": 4, "Gd 5d": 3, "the rest": 2}, "shares_within_0.3_eV_of_the_conduction_band_bottom_percent": {"Gd 4f": 53, "Gd 5d": 37, "Te 5p": 3, "the rest": 7}, "shares_of_the_highest_filled_state_percent": {"Te 5p": 93, "Gd 4f": 6, "the rest": 1}, "shares_of_the_lowest_empty_state_percent": {"Gd 5d": 79, "Te 5p": 6, "the rest": 14}}, "ground_state": {"method": "r²SCAN+rVV10", "program": "our DFT code", "energy_above_hull_meV_per_atom": 0, "magnetic_order": "antiferromagnetic"}, "notes_on_the_results": {"notes": ["Part of Gd 5d lies far down, among the s bands, which pull its lower mark down to −8.8 eV, and can pull its centre too, which comes out at −2.40 eV, so neither is given as a value.", "The highest energy at which K 3p holds most of the states is −13.62 eV, and the next band begins 2.85 eV above that."]}, "run_times": {"this_property": ["Our DFT code, r²SCAN+rVV10 single point with density of states (8 atoms, 72 k-points, 672-point k-mesh for the density of states, spin-polarised): 23 s on 16 vCPUs (AMD EPYC)."]}}